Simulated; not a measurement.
{"formula": "VCo3", "space_group": "Pm-3m", "property": "surface energy and work function", "of": {"face": "(1 1 0)", "terminations": ["VCo, with 2 Co at 1.24 Å beneath it as cut", "2 Co, with VCo at 1.24 Å beneath it as cut"]}, "method": {"name": "r²SCAN on a slab", "program": "dft", "known_error": "In our r²SCAN tests on four faces of Fe and Ni, work functions were 0.25 to 1.0 eV too low, and Fe's mean surface energy matched measurement; other magnets' are untested."}, "notes": ["The slab was started in the crystal's magnetic order, and no other was tried at the face.", "The surface stress is rough: in our test on one face of a metal, it went from 0.8 to 1.9 N/m with the mesh and the thickness.", "The moments are sizes, for each element's outermost atoms, however deep those lie. Each is within a sphere whose radius is about 0.4 of its atom's shortest bond, so a change in that bond at the face changes the value by that alone.", "The cut breaks 34.4 Co–Co (2.48 Å) and 34.4 V–Co (2.48 Å) bonds per nm², for the two new faces together.", "The slab's two sides differ, so its energy and stress are their means, and any pair of numbers is in the order of the terminations.", "The slab is bare and stoichiometric. A learned potential (PET-OMat) chose its cut and starting positions, from which r²SCAN relaxed it, with its middle held. A reconstruction may have been missed, and no other thickness was tried.", "The remaining notes are on the crystal's structure and ground state.", "r²SCAN puts the magnetic metals Cr, Fe and Co too low in energy beside many of their compounds, so one that has been made can seem unstable, most of all where that element is among its competing phases.", "r²SCAN can give a metal moments that are too large, or that the real one lacks, and can choose the wrong order."], "caution": "The crystal's structure or ground state is in some doubt; see the notes after the results.", "structure": {"cell": {"a": 3.512}, "sites": [["V", "1a", 0, 0, 0], ["Co", "3c", 0, 0.5, 0.5]], "relaxed_in": "r²SCAN", "starting_structure": "a calculated one from the Open Quantum Materials Database", "slab": {"atoms": 20, "thickness_A": 12.4, "surface_cell": {"a": 3.51, "b": 4.97, "gamma": 90.0}}}, "values": {"mean_surface_energy_J_per_m2": 2.83, "work_function_eV": [3.95, 4.73], "mean_tensile_surface_stress_averaged_over_directions_N_per_m": 0.6, "outer_atoms_move_out_from_slab_middle_A": [{"Co": -0.13, "V": -0.07}, {"Co": -0.09}], "moment_within_spheres_of_topmost_atoms_μB": [{"Co": 1.68, "V": 1.79}, {"Co": 1.78, "V": 1.31}], "their_moment_within_spheres_in_the_crystal_μB": [{"Co": 1.13, "V": 1.11}, {"Co": 1.13, "V": 1.11}]}, "ground_state": {"method": "r²SCAN", "program": "dft", "energy_above_hull_meV_per_atom": 42, "magnetic_order": "ferrimagnetic"}, "notes_on_the_results": {"notes": ["Another cut of this face gives 2.92 J/m².", "The remaining notes are on the crystal's structure and ground state.", "Another structure of this formula, one from the Materials Project in space group P6_3/mmc, lies 7 meV per atom below the crystal."]}, "run_times": {"this_property": ["The learned potential PET-OMat, first guess at the structure, which DFT may not use (4 atoms): 7 s on 4 vCPUs (Intel Xeon).", "The learned potential PET-OMat, screening and relaxations of candidate slabs, 3 runs (at most 96 atoms): from 17 s (1 face) to 69 s (8 faces) on 16 vCPUs, summing to 2.0 min.", "r²SCAN relaxation in a fixed cell, 4 runs (spin-polarised, cell with vacuum): from 97 s (24 atoms, 64 k-points, 4 steps) to 21 min (40 atoms, 48 k-points, 5 steps) on 16 vCPUs (AMD EPYC), summing to 33 min.", "r²SCAN single point, 5 runs (spin-polarised): from 73 s (24 atoms, 121 k-points, cell with vacuum) to 7.9 min (40 atoms, 88 k-points, cell with vacuum) on 16 vCPUs (AMD EPYC), summing to 18 min.", "r²SCAN single point, 3 runs (4 atoms, spin-polarised): from 59 s (4,864 k-points) to 3.5 min (4,752 k-points) on 4 vCPUs (AMD EPYC), summing to 6.7 min.", "Together these used 15 vCPU-hours.", "These runs were for 4 cuts of its faces together."]}}